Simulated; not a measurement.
{"formula": "PrOs4P12", "space_group": "Im-3", "property": "Bader charges", "method": {"name": "r²SCAN, with Bader's analysis of the density", "program": "our DFT code", "known_error": "In our tests on ten compounds of lanthanides with 4f in the core, our DFT code's charge on the lanthanide was 0.03 to 0.08 e higher than VASP's, and no other element's differed by more."}, "notes": ["A Bader charge is not an oxidation state: in a salt it's usually smaller, and in an alloy it also counts how the atoms share the space.", "Our own script averages the atoms' charges, and gives any maximum of the density on a bond between two like atoms of a non-metal or metalloid to those atoms.", "Electrons between the atoms, as in an electride, count as an atom's unless the density has a maximum there.", "The values leave out spin–orbit coupling.", "The remaining notes are on the crystal's structure and ground state.", "Pr is calculated as trivalent, with its 4f electrons held in the core, so their moment and levels are left out. Its PAW file is pslibrary's, regenerated with an added f projector that was set by agreement with VASP.", "The ground state's values with spin–orbit coupling are our DFT code's without it, plus the changes that VASP finds in r²SCAN, since our DFT code can't add it with our PAW files that hold 4f electrons in the core."], "structure": {"cell": {"a": 8.105}, "sites": [["Pr", "2a", 0, 0, 0], ["Os", "8c", 0.25, 0.25, 0.25], ["P", "24g", 0, 0.1433, 0.3573]], "relaxed_in": "r²SCAN", "starting_structure": "a calculated one from the Materials Project"}, "values": {"mean_charges_e": {"Pr": 1.8, "Os": 0.02, "P": -0.16}, "mean_basin_volumes_Å3": {"Pr": 18.1, "Os": 16.5, "P": 15.2}}, "ground_state": {"method": "r²SCAN", "program": "our DFT code", "energy_above_hull_meV_per_atom": 11, "magnetic_order_without_4f_moments": "none"}, "run_times": {"this_property": ["Our DFT code, r²SCAN single point with Bader charges (17 atoms, 7×7×7 k-mesh): 26 s on 4 vCPUs (AMD EPYC)."]}}